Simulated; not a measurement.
{"formula": "TiNb6Au", "space_group": "Amm2", "property": "optical response and colour of a metal", "method": {"name": "r²SCAN", "program": "dft", "known_error": "In our tests on 21 metals, its reflectance near 633 nm missed the measured one by 4 percentage points in the median, but by 19 to 28 in copper, TiN and AuAl₂, and in an earlier test by 38 in VN."}, "notes": ["The spectrum is that of independent particles, without local fields or spin–orbit coupling. The free electrons' damping isn't calculated, but taken as 0.1 eV. The transitions between bands are smeared by 0.1 eV, and their lifetimes, which would smooth peaks and dips, are left out.", "A reflectance is a flat surface's at normal incidence, and the colour is that of its mirror reflection in daylight. They and ε are means over polarisations. The film is free-standing and has that mean ε, and the sunlight is AM1.5G. The sphere is far smaller than the wavelength, and a value for a range is a mean over photon energy.", "The lowest plasmon is taken as the first energy at which ε₁ rises through zero with an ε₂ under 2, or under 5 if that zero is sharp. The strongest peak of energy loss can lie far higher. Over 8 eV ε₁ often grazes zero, so the plasmon can be many eV wide, and another zero could have counted. Its energy hasn't been tested against measurement."], "values": {"unscreened_plasma_energy_of_free_electrons_eV": 5.24, "least_unscreened_plasma_energy_over_polarisations_eV": 5.12, "polarisation_of_plasmon_and_onset": "none, as they are those of the mean ε", "lowest_plasmon_eV": 11.33, "interband_onset_eV": null, "reflectance_percent": {"450 nm": 55, "550 nm": 63, "633 nm": 66, "650 nm": 67}, "permittivity_at_633_nm": {"ε1": -11, "ε2": 27}, "interband_ε2": {"0.5 eV": 122, "0.75 eV": 75, "1 eV": 57, "1.25 eV": 48, "1.5 eV": 35, "2 eV": 26, "3 eV": 17, "5 eV": 14}, "plasmonic_quality_−ε1/ε2_at_633_nm": 0.39, "colour_CIELAB": {"L*": 83, "a*": 0, "b*": 7, "C*": 7}, "sunlight_absorbed_by_an_opaque_piece_percent": 32, "daylight_through_a_10_nm_film_percent": 19, "width_of_hyperbolic_range_eV": 0.0, "absorption_of_a_small_sphere_in_water_um2_per_um3": {"400 to 700 nm": 13, "700 to 1350 nm": 3.3}, "mean_interband_ε2_from_800_to_2500_nm": 62}, "structure": {"cell": {"a": 3.343, "b": 9.213, "c": 9.19}, "sites": [["Ti", "2a", 0, 0, 0], ["Nb", "2a", 0, 0, 0.492], ["Nb", "2b", 0.5, 0, 0.242], ["Nb", "4d", 0, 0.2433, 0.2478], ["Nb", "4e", 0.5, 0.2473, 0.4968], ["Au", "2b", 0.5, 0, 0.7522]], "relaxed_in": "r²SCAN", "starting_structure": "a calculated one from the Alexandria database"}, "ground_state": {"method": "r²SCAN", "program": "dft", "energy_above_hull_meV_per_atom": 25, "magnetic_order": "none"}, "notes_on_the_results": {"notes": ["The free electrons' plasma energy is 5.24 eV (5.3 along a, 5.3 along b and 5.1 along c). With the transitions between bands, the lowest plasmon lies at 11.33 eV, where the mean ε₁ rises through zero and ε₂, with the free electrons' part, is 1.6.", "The mean ε₂ of the transitions between bands is already over 1 at 0.3 eV, the lowest energy that is looked at, so no onset is given. A clear window, in which it stays under 1 just above the plasmon, is looked for only where the plasmon lies under 5 eV.", "At 633 nm, depending on the polarisation, it reflects 68% along a, 66% along b and 65% along c, a contrast of 2 points by the unrounded values.", "The absorption of a small sphere of it in water has no strong, clear peak between 0.5 and 5 eV, but rises to 37 μm² per μm³ by 5 eV. The sphere's plasmon needs ε₁ near −3.5 and a small ε₂.", "From 3.35 eV to 3.47 eV, ε₁ is negative for one polarisation and positive for another. But to count as hyperbolic it has to be larger in size than ε₂ in both, and no such range is 0.05 eV wide. Within that stretch it comes nearest at 3.40 eV, where ε is 0.15 + 17i along a, −2.0 + 16i along b and −1.3 + 16i along c."]}, "run_times": {"this_property": ["r²SCAN single point with independent-particle optics (8 atoms, 400 k-points, 200-point k-mesh for the optics, 135 bands, k·p interpolation between the k-points): 89 s on 4 vCPUs (AMD EPYC)."]}}